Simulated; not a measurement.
{"formula": "Ba2NiTe3O12", "space_group": "R-3m", "property": "orbital make-up of the electronic states", "method": {"name": "r²SCAN+U (U = 2.4 eV on Ni), with Löwdin's projections of the states", "program": "our DFT code", "known_error": "In our tests on eleven compounds of Cr to Ni, VASP's U, which acts on other orbitals than our DFT code's, gave the d states 1 to 9 points more of the valence edge, in one made the lowest empty state another band's, and moved the d states' centre up by up to 0.4 eV and the anion's p down by up to 0.6 in the five where those were compared, while another choice of orbitals often changes a share by 10 to 60% of itself."}, "notes": ["Our DFT code projects the states on free atoms' orbitals, made orthogonal by Löwdin's method, and our own script averages over energy, so counts and shares are approximate.", "A shell's centre is the mean energy of the middle 80% of its filled states, over all its element's atoms, and its marks are the means around their 10% and 90% points. Its count includes its share of the bonds, so a formally empty shell has one too.", "What a shell has below the lowest energy that is counted, as in the 2s bands of N, O and F, is left out, so its count can be short.", "Energies are from the valence-band top, and states are counted down to −12 eV, or −17 for Ba 5p and Te 5s. A shell may have gaps between its marks, so its centre is a mean and needn't be a level. Weight in a distant band can pull a mark far out, and the centre too.", "The U lowers the filled states of the shell that it acts on and raises the empty ones, so these figures depend on its size.", "The shares of the highest filled and the lowest empty state are means over any states that are degenerate with them. Those within 0.3 eV can differ, since a flatter band nearby can outweigh that state.", "The rest of the states lies in shells that aren't named, such as most elements' outer s, or in no orbital, as between the atoms. Most metals' empty p shells aren't projected on, so their neighbours' counts and shares take in part of that weight.", "The empty d shell of Ba is projected on for the shares, and not for the counts.", "The d shell of Ba is wide enough to take in part of the neighbours' states, so its weight in the filled states can be too high.", "These states are calculated without spin–orbit coupling, which would split Ba 5p and Te 5p.", "The remaining notes are on the crystal's structure and ground state.", "In our tests on oxides of divalent Mn or Ni, the gap in r²SCAN with a U was mostly too narrow, by up to 1.8 eV.", "r²SCAN+U can choose the wrong magnetic order, or give one to a crystal that really has none."], "caution": "The crystal's structure or ground state is in some doubt; see the notes after the results.", "structure": {"cell": {"a": 7.278, "c": 16.966}, "sites": [["Ba", "6c", 0, 0, 0.356], ["Ni", "3a", 0, 0, 0], ["Te", "9d", 0.5, 0, 0.5], ["O", "18h", 0.1315, 0.8685, 0.1904], ["O", "18h", 0.1406, 0.8594, 0.9409]], "relaxed_in": "r²SCAN+U (U = 2.4 eV on Ni)", "starting_structure": "a calculated one from the Alexandria database"}, "values": {"filled_shells": {"Ba 5p": {"electrons_per_atom": 6.0, "centre_eV": -12.11, "lower_mark_eV": -12.2, "upper_mark_eV": -11.9}, "Ni 3d": {"electrons_per_atom": 8.2, "centre_eV": -2.0, "lower_mark_eV": -4.7, "upper_mark_eV": -0.3}, "Te 5s": {"electrons_per_atom": 0.7, "centre_eV": -10.15, "lower_mark_eV": -11.6, "upper_mark_eV": -5.7}, "Te 5p": {"electrons_per_atom": 1.2, "centre_eV": -6.24, "lower_mark_eV": -8.9, "upper_mark_eV": -3.3}, "O 2p": {"electrons_per_atom": 5.1, "centre_eV": -3.04, "lower_mark_eV": -6.7, "upper_mark_eV": -1.0}}, "shares_within_0.3_eV_of_the_valence_band_top_percent": {"O 2p": 63, "Ni 3d": 31, "Ba 5d": 1, "Te 5p": 1, "the rest": 4}, "shares_within_0.3_eV_of_the_conduction_band_bottom_percent": {"O 2p": 38, "Te 5s": 28, "Ni 3d": 2, "Ba 5d": 1, "the rest": 30}, "shares_of_the_highest_filled_state_percent": {"O 2p": 68, "Ni 3d": 27, "Ba 5d": 1, "the rest": 4}, "shares_of_the_lowest_empty_state_percent": {"O 2p": 35, "Te 5s": 27, "Ni 3d": 2, "Ba 5d": 1, "the rest": 34}}, "ground_state": {"method": "r²SCAN+U", "program": "our DFT code", "energy_above_hull_meV_per_atom": 52, "magnetic_order": "antiferromagnetic", "kind_of_order_is_decided_in_this_method": false}, "notes_on_the_results": {"notes": ["The highest energy at which Ba 5p holds most of the states is −11.96 eV, and the next band begins 0.50 eV above that.", "The remaining notes are on the crystal's structure and ground state.", "The magnetic order is undecided, since the lowest states are too close to rank with confidence. The spins lie 7.0 Å or more apart and hardly couple, so they would be paramagnetic at all but the lowest temperatures.", "The gap depends on the order: in r²SCAN+U and on the same k-points, another state, with a net moment of 2.0 μB per formula unit, has a gap that is 0.10 eV narrower."]}, "run_times": {"this_property": ["Our DFT code, r²SCAN+U single point with density of states, 2 runs (36 atoms, 5×5×5 k-mesh, 10×10×10 k-mesh for the density of states, spin-polarised): 4.4 to 4.8 min each on 16 vCPUs (AMD EPYC).", "Of these, the runs added for the analysis of the shells (methods run: r²SCAN+U) used 76 vCPU-minutes.", "Of these, the runs added for the analysis of the band edges (methods run: r²SCAN+U) used 71 vCPU-minutes.", "A calculation may also rest on runs that weren't added for it."]}}